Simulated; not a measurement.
{"formula": "C13H10FNO", "space_group": "P-1", "property": "effective masses", "method": {"name": "r²SCAN+rVV10 without spin–orbit coupling or phonons, as the bare bands' conductivity masses, averaged over each edge's carriers at 300 K", "program": "The DFT code and BoltzTraP2 26.3.1"}, "notes": ["A carrier's mass is the harmonic mean over directions.", "The distance to the next band is the least at one k-point, among the states within 0.1 eV of the edge.", "Coordinates of k are in the reciprocal axes of the conventional cell.", "The remaining notes are on the crystal's structure and ground state.", "In a crystal of molecules, the gap in r²SCAN+rVV10 was typically 35 to 45% narrower than by G₀W₀ in our tests."], "values": {"electron_mass_mₑ": 7.7, "electron_masses_by_direction_mₑ": {"at 2° from a": 3.1, "at 11° from b": 26, "at 11° from the normal to the ab plane": 36}, "electron_density_of_states_mass_mₑ": 7.8, "effective_density_of_conduction_states_at_300_K_per_cm3": 5.5e+20, "conduction_bottom_at": "zone-boundary point k = (0.5, −0.5, 0)", "distance_to_the_next_conduction_band_eV": 0.0, "hole_mass_mₑ": 9.7, "hole_masses_by_direction_mₑ": {"at 15° from the normal to the bc plane": 5.9, "at 13° from [1−11]": 8.5, "at 7° from b": 49}, "hole_density_of_states_mass_mₑ": 10, "effective_density_of_valence_states_at_300_K_per_cm3": 8.1e+20, "valence_top_at": "zone-boundary point k = (0, 0, 0.5)", "distance_to_the_next_valence_band_eV": 0.01}, "structure": {"cell": {"a": 5.35, "b": 7.398, "c": 12.704, "alpha": 71.47, "beta": 81.09, "gamma": 89.67}, "sites": [["C", "2i", 0.0413, 0.2244, 0.3671], ["C", "2i", 0.0725, 0.6851, 0.8156], ["C", "2i", 0.1273, 0.6917, 0.704], ["C", "2i", 0.149, 0.2393, 0.1453], ["C", "2i", 0.204, 0.1854, 0.8162], ["C", "2i", 0.212, 0.194, 0.7047], ["C", "2i", 0.2607, 0.147, 0.3312], ["C", "2i", 0.3155, 0.1545, 0.2194], ["C", "2i", 0.378, 0.6413, 0.3444], ["C", "2i", 0.3839, 0.6523, 0.233], ["C", "2i", 0.4071, 0.2617, 0.8479], ["C", "2i", 0.4179, 0.2525, 0.9659], ["C", "2i", 0.4201, 0.2812, 0.6244], ["H", "2i", 0.0316, 0.2643, 0.995], ["H", "2i", 0.0411, 0.1154, 0.878], ["H", "2i", 0.0562, 0.1315, 0.6809], ["H", "2i", 0.2044, 0.6243, 0.8727], ["H", "2i", 0.2151, 0.574, 0.4067], ["H", "2i", 0.2967, 0.6307, 0.6736], ["H", "2i", 0.228, 0.5935, 0.2073], ["H", "2i", 0.3859, 0.0789, 0.39], ["H", "2i", 0.425, 0.2879, 0.5376], ["H", "2i", 0.4849, 0.0927, 0.1905], ["O", "2i", 0.3779, 0.7459, 0.0006], ["N", "2i", 0.1892, 0.2453, 0.0321], ["F", "2i", 0.0101, 0.7814, 0.5239]], "relaxed_in": "r²SCAN+rVV10", "starting_structure": "a measured one from the Crystallography Open Database"}, "ground_state": {"method": "r²SCAN+rVV10", "program": "dft", "energy_above_hull_meV_per_atom": 219, "magnetic_order": "none"}, "notes_on_the_results": {"notes": ["The remaining notes are on the crystal's structure and ground state.", "Its volume ends 8% smaller than in the measured structure from which it began. The calculation leaves out thermal and zero-point expansion."], "on_the_method": {"known_error": "We have no test on crystals of molecules or on bands as narrow as its electrons' and holes', whose masses depend strongly on the functional, and whose real carriers often hop as small polarons."}}, "run_times": {"this_property": ["r²SCAN+rVV10 single point with band energies, 6 runs (52 atoms, 24 k-points): from 9 s (bands at 1 k-point) to 78 s (bands at 320 k-points) on 16 vCPUs, summing to 3.4 min.", "BoltzTraP2, band interpolation and Boltzmann transport (52 atoms, 4 bands, 590 irreducible k-points): 5 s on 4 vCPUs (AMD EPYC).", "Together these used 55 vCPU-minutes."]}}